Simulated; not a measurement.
{"formula": "YPt3", "space_group": "Pm-3m", "property": "relaxed structure and ground state", "method": {"name": "BEEF-vdW", "program": "VASP 6.6.1", "in_general": "The crystal is relaxed with density functional theory in VASP, a plane-wave PAW code, using BEEF-vdW, a nonlocal van der Waals functional that was trained on molecules, solids and surfaces, with spin. DFT starts from a learned potential's guess (PET-MAD or PET-OMat) where that lies near the starting structure, and from the starting structure too where the guess goes far. A few collinear magnetic orders are tried wherever a moment survives, and the relaxation keeps the starting symmetry unless such an order lowers it. All this is at 0 K, for perfectly ordered crystals, without zero-point energy, spin–orbit coupling or a Hubbard U. VASP gives the energies, forces and stresses, and our own optimiser moves the atoms and the cell, with the stress corrected for the finite cutoff."}, "values": {"volume_Å3_per_atom": 17.9, "density_g_per_cm3": 15.64, "formation_energy_eV_per_atom": -1.008, "band_gap_eV": 0.0, "magnetic_order": "none"}, "structure": {"cell": {"a": 4.152}, "sites": [["Y", "1a", 0, 0, 0], ["Pt", "3c", 0, 0.5, 0.5]], "relaxed_in": "BEEF-vdW", "starting_structure": "a measured one from the Crystallography Open Database", "before_relaxation": {"space_group": "Pm-3m", "cell": {"a": 4.069}, "sites": [["Y", "1a", 0, 0, 0], ["Pt", "3c", 0, 0.5, 0.5]]}}, "measured": ["Measured at an unlisted temperature: a = 4.069 Å (Erdmann and Keller, Journal of Solid State Chemistry 7, 40, 1973; COD 1537937). The relaxed volume is 6.2% larger."], "notes_on_the_results": {"notes": ["Relaxed YPt₃: space group Pm-3m, 4 atoms in the primitive cell, 17.90 Å³ per atom, 15.64 g/cm³", "Neighbours: Y has 12 Pt at 2.94 Å [cuboctahedron]. Pt has 4 Y at 2.94 Å and 8 Pt at 2.94 Å [cuboctahedron].", "Formation energy: −1.008 eV per atom, from hcp Y (space group P6_3/mmc) and fcc Pt (space group Fm-3m, ferromagnetic in BEEF-vdW, unlike the real metal).", "Magnetism: no moments. No lower state came from starting with parallel or opposed spins.", "Band gap (BEEF-vdW): none, so it is a metal. The density of states at the Fermi level, averaged over about 0.1 eV, is 0.79 per eV per atom."]}, "run_times": {"this_calculation": ["VASP, BEEF-vdW single point, 10 runs (light settings): from 15 s (4 atoms, 500 k-points) to 4.0 min (4 atoms, 500 k-points, spin-polarised) on 16 vCPUs, summing to 13 min.", "The learned potential PET-OMat, finite-difference Hessian to precondition DFT's relaxation, 2 runs (4 atoms): 9 to 11 s each on 4 vCPUs (AMD EPYC).", "VASP, BEEF-vdW relaxation, 2 runs (4 atoms, 3 steps): 48 s (256 k-points) and 2.0 min (1,458 k-points) on 16 vCPUs.", "VASP, BEEF-vdW single point with band energies (4 atoms, 686 k-points, bands at 78 k-points): 69 s on 16 vCPUs (AMD EPYC).", "Together these used 4.6 vCPU-hours."]}}